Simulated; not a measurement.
{"formula": "Ac2Pu2O7", "space_group": "Fd-3m", "property": "orbital make-up of the electronic states", "method": {"name": "r²SCAN+U (U = 1 eV on Pu), with Löwdin's projections of the states", "program": "dft", "known_error": "We haven't tested it with a U on an f shell, and without a U another choice of orbitals often changes a share by 10 to 60% of itself, and typically moves a centre by 0.1 eV, or by 0.3 for an early metal's d and 0.7 for a metal's p."}, "notes": ["The DFT code projects the states on free atoms' orbitals, made orthogonal by Löwdin's method, and our own script averages over energy, so counts and shares are approximate.", "A shell's centre is the mean energy of the middle 80% of its filled states, over all its element's atoms, and its marks are the means around their 10% and 90% points. Its count includes its share of the bonds, so a formally empty shell has one too.", "What a shell has below the lowest energy that is counted, as in the 2s bands of N, O and F, is left out, so its count can be short.", "Energies are from the valence-band top, and states are counted down to −12 eV. A shell may have gaps between its marks, so its centre is a mean and needn't be a level. Weight in a distant band can pull a mark far out, and the centre too.", "The U lowers the filled states of the shell that it acts on and raises the empty ones, so these figures depend on its size.", "In reality the 5f states of Pu are much changed by spin–orbit coupling and by correlation, which are left out, so their figures are only a rough guide.", "The shares of the highest filled and the lowest empty state are means over any states that are degenerate with them. Those within 0.3 eV can differ, since a flatter band nearby can outweigh that state.", "The rest of the states lies in shells that aren't named, such as most elements' outer s, or in no orbital, as between the atoms. Most metals' empty p shells aren't projected on, so their neighbours' counts and shares take in part of that weight.", "The d shells of Ac and Pu are wide enough to take in part of the neighbours' states, so their weight in the filled states can be too high.", "The f shell of Ac is empty in the free atom, so its count is mixed in from other states, and its weight in the filled states depends much on the projection.", "The remaining notes are on the crystal's structure and ground state.", "With spin–orbit coupling a gap in r²SCAN+U is usually too narrow, so it needn't be nearer the real one than the gap without.", "r²SCAN+U can choose the wrong magnetic order, or give one to a crystal that really has none."], "caution": "The crystal's structure or ground state is in some doubt; see the notes after the results.", "values": {"filled_shells": {"Ac 6d": {"electrons_per_atom": 1.0, "centre_eV": -3.21, "lower_mark_eV": -4.2, "upper_mark_eV": -2.0}, "Ac 5f": {"electrons_per_atom": 0.4, "centre_eV": -2.52, "lower_mark_eV": -3.9, "upper_mark_eV": -1.6}, "Pu 6d": {"electrons_per_atom": 1.4, "centre_eV": -3.63, "lower_mark_eV": -4.4, "upper_mark_eV": -2.5}, "Pu 5f": {"electrons_per_atom": 4.8, "centre_eV": -1.36, "lower_mark_eV": -3.2, "upper_mark_eV": -0.3}, "O 2p": {"electrons_per_atom": 4.7, "centre_eV": -2.84, "lower_mark_eV": -4.1, "upper_mark_eV": -1.6}}, "shares_within_0.3_eV_of_the_valence_band_top_percent": {"Pu 5f": 69, "O 2p": 27, "Pu 6d": 1, "Ac 6d": 1, "the rest": 3}, "shares_within_0.3_eV_of_the_conduction_band_bottom_percent": {"Pu 5f": 84, "O 2p": 6, "Pu 6d": 6, "Ac 6d": 1, "the rest": 3}, "shares_of_the_highest_filled_state_percent": {"Pu 5f": 60, "O 2p": 35, "Ac 5f": 1, "the rest": 3}, "shares_of_the_lowest_empty_state_percent": {"Pu 5f": 94, "O 2p": 1, "Ac 5f": 1, "the rest": 4}, "other_spins_edge_below_the_valence_band_top_eV": 1.51, "other_spins_edge_above_the_conduction_band_bottom_eV": 1.16, "top_and_bottom_have_opposite_spins": false}, "structure": {"origin_choice": 2, "cell": {"a": 11.361}, "sites": [["Ac", "16c", 0, 0, 0], ["Pu", "16d", 0.5, 0.5, 0.5], ["O", "8a", 0.125, 0.125, 0.125], ["O", "48f", 0.4121, 0.125, 0.125]], "relaxed_in": "r²SCAN+U (U = 1 eV on Pu)", "starting_structure": "a calculated one from the Alexandria database"}, "ground_state": {"method": "r²SCAN+U", "program": "dft", "energy_above_hull_meV_per_atom": 0, "magnetic_order": "ferromagnetic"}, "notes_on_the_results": {"notes": ["The remaining notes are on the crystal's structure and ground state.", "The ground state's moments on plutonium are the spins alone, without the orbital moments that spin–orbit coupling brings. The real moments on plutonium, and their order, may be quite different, or they may vanish.", "An order of the f orbitals shifts atoms by up to 0.03 Å, which is averaged out in the structure that is given.", "The electrons with a U may settle in several states, and this is the lowest that a search found in this cell."]}, "run_times": {"this_property": ["r²SCAN+U single point with density of states (22 atoms, 5×5×5 k-mesh, 10×10×10 k-mesh for the density of states, spin-polarised): 2.2 min on 16 vCPUs (AMD EPYC)."]}}